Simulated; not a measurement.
{"formula": "LiTlSn2Br6", "space_group": "R3", "property": "spin–orbit splittings at the band edges", "method": {"name": "r²SCAN with spin–orbit coupling", "program": "dft", "known_error": "In our tests on 11 semiconductors with no atom heavier than tellurium, r²SCAN's split-off energies were typically 5% under the measured ones (in Carrier and Wei, arXiv:cond-mat/0403409), while its gaps are usually too narrow, and its spin splittings have had only one test against measurement (Sakano et al., arXiv:1205.3005)."}, "notes": ["The bands, and so the gap, were made self-consistent with spin–orbit coupling, with no atom moved.", "Coordinates of k are in the reciprocal axes of the conventional cell.", "The remaining notes are on the crystal's structure and ground state.", "Without spin–orbit coupling, the gap in r²SCAN+rVV10 of a halide of Tl or Pb is typically about 10% too narrow.", "With spin–orbit coupling a gap in r²SCAN+rVV10 is usually too narrow, so it needn't be nearer the real one than the gap without."], "values": {"r²SCAN_gap_without_the_coupling_eV": 2.05, "r²SCAN_gap_with_the_coupling_eV": 1.86, "valence_top_at": "Γ", "conduction_bottom_at": "near k = (0, 0, 0.38)", "valence_spin_splitting_meV": 0, "valence_spin_splitting_coefficient_α_eV_Å": 0.12, "conduction_spin_splitting_meV": 220, "conduction_spin_splitting_coefficient_α_eV_Å": 0.9}, "structure": {"cell": {"a": 7.321, "c": 21.119}, "sites": [["Li", "3a", 0, 0, 0], ["Tl", "3a", 0, 0, 0.4858], ["Sn", "3a", 0, 0, 0.189], ["Sn", "3a", 0, 0, 0.6717], ["Br", "9b", 0.0253, 0.3228, 0.9229], ["Br", "9b", 0.0533, 0.71, 0.7437]], "relaxed_in": "r²SCAN+rVV10", "starting_structure": "a calculated one from the Alexandria database"}, "ground_state": {"method": "r²SCAN+rVV10", "program": "dft", "energy_above_hull_meV_per_atom": 72, "magnetic_order": "none"}, "notes_on_the_results": {"notes": ["Without the coupling, the conduction edge at Γ has three levels within 190 meV. With it, the second pair of levels there lies 153 meV higher than the first, and the third 469 meV higher. The closest fit to one threefold level has a split-off energy of 286 meV. That doesn't count as a value, since the fit misses one of the levels by 118 meV.", "Without the coupling, the valence edge isn't a threefold level that lies clear of the other bands, so it gets no split-off energy.", "Spins at the valence edge: the band's two branches lie within 1 meV of each other. Near Γ they part by 2αk, with a linear coefficient α of 0.12 eV Å across [0 0 1] and 0.09 along it. The spins mix Rashba's pattern with a radial one. Their component along any one axis makes up at most 38% of their squared length, with each direction of k weighted by its splitting squared. Rashba's pattern makes up 16% of the spins' squared length, with the same weights.", "Spins at the conduction edge: the band's two branches lie 219 meV apart. The edge lies 0.112 Å⁻¹ from Γ, where time reversal makes them meet, and 54 meV lower than the band there. Near Γ they part by 2αk, with a linear coefficient α of 0.90 eV Å along [0 0 1] and 0.18 across it. The spins point towards the point or away from it, in a radial pattern, one way where k lies along [0 0 1] and the other way where it lies across that. Their component along any one axis makes up at most 69% of their squared length, with each direction of k weighted by its splitting squared. Rashba's pattern makes up 2% of the spins' squared length, with the same weights."]}, "run_times": {"this_property": ["r²SCAN single point, 2 runs (10 atoms): 8 s (32 k-points) and 23 s (5×5×5 k-mesh) on 4 vCPUs (Intel Xeon).", "r²SCAN single point with band energies, 2 runs (10 atoms, 32 k-points): 14 s (bands at 3 k-points) and 33 s (bands at 50 k-points) on 4 vCPUs (Intel Xeon).", "r²SCAN+SOC single point with band energies (10 atoms, 32 k-points, with a search for the band edges over many further k-points): 33 s on 16 vCPUs (Intel Xeon).", "Together these used 14 vCPU-minutes."]}}